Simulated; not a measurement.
{"formula": "ScMg5Cu6", "space_group": "Cmmm", "property": "electric field gradients and quadrupole couplings", "method": {"name": "r²SCAN", "program": "dft", "known_error": "In our tests on 74 crystals, 83 quadrupole couplings of various elements lay typically 10% from the measured ones, and within 25% four times in five, though small ones can be far off."}, "caution": "Some of these results are doubtful; see the notes after them.", "values": {"sites": null}, "structure": {"cell": {"a": 4.456, "b": 13.293, "c": 6.3}, "sites": [["Sc", "2a", 0, 0, 0], ["Mg", "2d", 0, 0, 0.5], ["Mg", "4i", 0, 0.3302, 0], ["Mg", "4j", 0, 0.3368, 0.5], ["Cu", "4l", 0, 0.5, 0.2437], ["Cu", "8n", 0, 0.1666, 0.257]], "relaxed_in": "r²SCAN", "starting_structure": "a calculated one from the Alexandria database"}, "ground_state": {"method": "r²SCAN", "program": "dft", "energy_above_hull_meV_per_atom": 69, "magnetic_order": "none"}, "notes_on_the_results": {"notes": ["The gradients are for atoms at rest. Vzz is the tensor's principal value of largest size, in 10²¹ V/m², and η its asymmetry. C_Q is the size of eQVzz/h, for ⁶³Cu, which has spin 3/2 and Q = −220 mb (Stone, IAEA, INDC(NDS)-0833, 2021). A site's number counts its element's sites in the structure's order. None is given as a value, since a gradient at Cu didn't settle.", "The gradient at Cu1 didn't settle, since its Vzz of about +0.84 changes by 0.25 on a coarser mesh of k-points.", "At Cu2, Vzz = +1.03 along its bonds to Mg and Sc and η = 0.13, so ⁶³Cu has C_Q = 5.48 MHz and its NQR line at 2.75 MHz. A coarser mesh of k-points changes it by 7%.", "By Löwdin's projections, Cu2's d orbitals hold 9.84 electrons, and dxy + dx²−y² − (dxz + dyz)/2 − dz² is +0.02, with z along the axis of Vzz. These counts move charge from anions to cations, so they compare only between sites with like neighbours, and to about 0.03 electron. A positive imbalance makes Vzz more positive, but uneven p orbitals, which aren't counted, often outweigh it.", "Vzz at other sites: Sc +1.05, Mg1 −0.78, Mg2 +0.30 (with η = 0.88, so of unsure sign), Mg3 +0.25.", "At another element's site that isn't called unsure, a coarser mesh of k-points may change the gradient by up to a quarter, or by 0.04 × 10²¹ V/m² where it is small.", "The remaining notes are on the crystal's structure and ground state.", "The crystal's relaxation began in space group P2/m with 12 atoms in the primitive cell, and ended within 0.03 Å of the higher symmetry of space group Cmmm."]}, "run_times": {"this_property": ["r²SCAN single point with electric field gradients, 2 runs (12 atoms): 19 s (480 k-points) and 24 s (980 k-points) on 16 vCPUs (AMD EPYC).", "r²SCAN single point (12 atoms, 480 k-points): 16 s on 16 vCPUs (AMD EPYC).", "Together these used 16 vCPU-minutes."]}}